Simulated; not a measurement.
{"title": "HCl breaking the Si–O back bond of (*NH)₂(*O)SiF, on amorphous Si₂N₂O with 1.7 NH₂, 3.4 OH and 3.4 NH per nm², at site 1", "sort": "cleavage of a back bond", "process": "chemical etching, by neutral molecules or atoms in a vacuum, with no ions, light or solvent", "equation": "(*NH)₂(*O)SiF + HCl(g) → (*NH)₂SiClF + *OH", "notation": "A star marks an atom that is bound to the rest of the solid, a dot a dangling bond, and (g) one molecule or atom in the gas.", "surface": "amorphous Si₂N₂O with 1.7 NH₂, 3.4 OH and 3.4 NH per nm². On the reacting Si atom, F took the place of OH. The values are those of this slab's site 1 alone, and a glass's other sites can differ widely, even with the same formula.", "molecules": ["HCl, hydrogen chloride"], "series": [{"series": "A molecule breaks one of a surface atom's bonds (the proton's relay: none; the surface: amorphous Si₂N₂O with 1.7 NH₂, 3.4 OH and 3.4 NH per nm²; the site: 1; the bond: to *O (a back bond); the atom's end groups: F; the atom's bonds to the solid: 3)", "what_changes": "the etchant", "here": "HCl"}, {"series": "A molecule breaks one of a surface atom's bonds (the etchant: HCl; the proton's relay: none; the surface: amorphous Si₂N₂O with 1.7 NH₂, 3.4 OH and 3.4 NH per nm²; the site: 1; the atom's end groups: F; the atom's bonds to the solid: 3; the kind of bond: one to the solid)", "what_changes": "the bond", "here": "to *O (a back bond)"}, {"series": "A molecule breaks one of a surface atom's bonds (the etchant: HCl; the proton's relay: none; the surface: amorphous Si₂N₂O with 1.7 NH₂, 3.4 OH and 3.4 NH per nm²; the site: 1; the bond: to *O (a back bond); the atom's bonds to the solid: 3)", "what_changes": "the atom's end groups", "here": "F"}, {"series": "A molecule breaks one of a surface atom's bonds (the etchant: HCl; the proton's relay: none; the atom's end groups: F; the atom's bonds to the solid: 3; the kind of bond: one to the solid)", "what_changes": "the surface and its site, and where an atom has unlike bonds the one that breaks", "here": "amorphous Si₂N₂O with 1.7 NH₂, 3.4 OH and 3.4 NH per nm²; site 1; (*NH)₂(*O)SiF; bond to *O (a back bond)"}, {"series": "A molecule breaks one of a surface atom's bonds (the etchant: HCl; the proton's relay: none; the surface: amorphous Si₂N₂O with 1.7 NH₂, 3.4 OH and 3.4 NH per nm²; the site: 1; the atom's end groups at first: F; the kind of bond: one to the solid; the earlier steps' gas: HF)", "what_changes": "the number of earlier steps on that atom, and where an atom has unlike bonds the one that breaks", "here": "0, (*NH)₂(*O)SiF, bond to *O (a back bond)"}], "method": {"slab": "The slab was cut from a glass that learned NEP potentials quenched from the melt, and that r²SCAN+rVV10 relaxed to zero stress. Its lower part is held, and the cut bonds there are capped with H. The learned PET-MAD-S 1.6 annealed both the glass and the slab's top, and r²SCAN+rVV10 then chose among several forms. For this record DFT relaxed all but the 43 held atoms of the slab's 114 (Si₃₅N₃₈H₂₃O₁₇F), in a periodic cell of 10.92 by 10.79 Å at 90° (1.18 nm²) that is 25 Å high. The cell's sides and the held atoms' places were set beforehand, with our DFT code, another plane-wave PAW code.", "dft": "Plane-wave PAW DFT in VASP 6.6.1, with a cutoff of 500 eV, the Γ point alone, Gaussian smearing of 0.01 eV and a dipole correction. Each gas is one molecule in a box, at the same cutoff. The PAW datasets are VASP's Cl_h, F_GW_new, H_GW, N_GW_new, O_GW_new and Si, whose projectors are applied in real space on slabs. Structures were converged on r²SCAN+rVV10's own forces, to 0.03 eV/Å unless a doubt says otherwise, by our optimiser, in which a learned potential only chooses the next point. Each energy is then a single point from a fresh start, with its total moment held at a whole number. Where a closed shell on a slab had orbitals that polarise easily, or a narrow gap, a start with opposed moments was tried too, and a triplet if that won, if the gap was narrow or, in r²SCAN+rVV10, if one atom had filled and empty levels close together. A molecule with a small gap was tried at other total moments. Other methods began from r²SCAN+rVV10's moments, and on a slab kept an open shell's total. The lowest state is given, and that search can miss a lower one. The values in HSE06-D3(BJ), rev-vdW-DF2 and RPBE are such single points on r²SCAN+rVV10's structures, and not those methods' own minima or saddles. RPBE has no dispersion term, so can put a state that dispersion binds, as it does a large adsorbed molecule, far too high. Short launches in RPBE start each run, seed its spins, and print the charges of r²SCAN+rVV10's orbitals, which they then hold still. Their energies and forces, of which VASP can warn, aren't used. HSE06's exact exchange is on VASP's coarser grid (PRECFOCK = Fast), which by an estimate puts about 1% of such cases off by 0.02 to 0.05 eV, or over 10% of a small value.", "search": "Paths were searched with the potential PET-MAD (PET-MAD-S 1.6, learned from r²SCAN without spin), with D3(BJ) added. From 1 choice of reacting atoms it relaxed 151 poses with the bonds half made, tried to climb from 1 of them to saddles, and drove the bonds from 16 other starts, and found 17 paths, repeats included. 2 of the lowest paths were then tried in DFT. The record gives one that runs downhill from the gas if there is one, and otherwise the lowest, preferring those without side reactions. Each saddle has a negative curvature in DFT, and was followed down on both sides. A lower path, or another reaction altogether, may exist. Any barrier between the gas and the path's start wasn't searched for in DFT. Beside those counts, a second search from 21 new starts, with another learned potential, offered DFT one further path. The path that is given came from it. The lowest product was also sought by a second search, from new starts. Adsorbed forms were then sought again, by 228 relaxations on PET-MAD, this time also keeping those in which a proton passes to a base. Some began on the nearby NH₂ groups, which was only tried for hydrogen halides. DFT relaxed 3 of the new forms, which gave the adsorbed complex.", "zero_point_terms": "They are harmonic, from the vibrations of 10 atoms at and around the reacting bonds, with all the others held. DFT's are from central differences of 0.03 Å, which soften the turning of an X–H, so that a free H₂'s or HF's reads up to about 200i cm⁻¹. "}, "known_errors": ["Where 17 saddles from the same search were set against experiments, mostly for small molecules on silicon and metals, r²SCAN+rVV10's energy from the gas was off by 0.38 eV on average (70% of their mean size), and too low in 16. Against seven measured activation energies of eliminations from silanes, halodisilanes and germanes in the gas, r²SCAN+rVV10 with zero-point terms was off by 0.18 eV on average (8%), and missed our mark on the changes between like reactions (0.28 eV off, or about 100% of their mean size). On those molecules ωB97M-V (7%) and CCSD(T) (5%) met our marks. The highest step of one atom's removal didn't predict the measured activation energies of eight whole etches of Si and SiO₂, and missed our mark. Three of those, all by halogens or their atoms, had a stage for which no path to a stable product was found, and the other five were off by 0.8 eV on average (about 80%). These checks, and any counts of repeated searches, are from calculations in our DFT code, another code. The quickest 26 of 28 steps that were searched afresh in both codes had the same sort of outcome, though in one a search found only a part of the path. Their r²SCAN+rVV10 barriers and other energies differed by a mean 0.018 eV (under 2%), and by at most 0.05 eV but for two reaction energies (0.13 and 0.28 eV), whose searches probably found different products. The other 2 weren't compared.", "In a random 44 steps with a whole barrier, a harder search from another seed moved that by a mean 0.04 eV (3%), and lowered no highest saddle by over 0.05 eV, but in two it found only a barrier 0.3 or 0.5 eV (5 or 48%) higher. Of eight with a partial or stray path, it lowered one by 1.05 eV (75% of those barriers' mean). Of 11 with no barrier, it gave a saddle in one. ", "Energies are electronic ones, extrapolated to no smearing, with no zero-point, thermal or entropy terms and no spin–orbit coupling. They hold for this slab and coverage, and the slab's size wasn't varied for this case.", "A lower adsorbed form may still lie nearby. "], "doubts": ["This is one patch of 1.2 nm² of one glass, whose sites differ from each other and from other patches'. Its top has tetrahedra that share an edge, which may be unusually reactive.", "Some of these results are doubtful; see the notes after them."], "reacting_bonds": {"mechanism_searched": "The reacting Si atom gains Cl, and the O atom from which it parts gains H.", "site_and_mechanism": "directly", "bonds_to_form": ["Si82–Cl115", "O69–H116"], "bonds_to_break": ["Cl115–H116", "Si82–O69"]}, "outcome": "One saddle was found on the path.", "values": [{"quantity": "barrier", "definition": "The energy of the saddle less that of the adsorbed complex. The path itself starts 0.56 eV above the latter, and no barrier between those two was calculated.", "eV": {"r²SCAN+rVV10": 1.89, "HSE06-D3(BJ)": 1.94, "rev-vdW-DF2": 1.79, "RPBE": 2.08}, "agreement": "The slab's 3 methods with dispersion span 0.15 eV, or 8% of r²SCAN+rVV10's value.", "zero_point_term_to_add_eV": {"r²SCAN+rVV10": -0.01}}, {"quantity": "saddle's energy from the gas", "definition": "The energy of the saddle less that of the reactants apart. It's negative where the saddle lies below the gas's level.", "eV": {"r²SCAN+rVV10": 0.97, "HSE06-D3(BJ)": 1.04, "rev-vdW-DF2": 0.94, "RPBE": 1.65}, "agreement": "The slab's 3 methods with dispersion agree on the sign, and span 0.10 eV, or 10% of r²SCAN+rVV10's value. RPBE, without dispersion, has the same sign as r²SCAN+rVV10.", "zero_point_term_to_add_eV": {"r²SCAN+rVV10": 0.12}}, {"quantity": "reverse barrier", "definition": "The energy of the saddle less that of the path's end.", "eV": {"r²SCAN+rVV10": 1.16, "HSE06-D3(BJ)": 1.21, "rev-vdW-DF2": 1.09, "RPBE": 1.45}, "agreement": "The slab's 3 methods with dispersion span 0.12 eV, or 10% of r²SCAN+rVV10's value.", "zero_point_term_to_add_eV": {"r²SCAN+rVV10": 0.02}}, {"quantity": "adsorption energy", "definition": "The energy of the adsorbed complex less that of the reactants apart. It's negative where the gas binds, and includes a proton's move to a base. Only places near the reacting sites were searched.", "eV": {"r²SCAN+rVV10": -0.92, "HSE06-D3(BJ)": -0.91, "rev-vdW-DF2": -0.85, "RPBE": -0.43}, "agreement": "The slab's 3 methods with dispersion agree on the sign, and span 0.07 eV, or 8% of r²SCAN+rVV10's value. RPBE, without dispersion, has the same sign as r²SCAN+rVV10.", "zero_point_term_to_add_eV": {"r²SCAN+rVV10": 0.13}}, {"quantity": "reaction energy", "definition": "The energy of the path's end less that of the reactants apart. It's negative where the step releases energy. The product is the minimum in which this path ends, and may not be the lowest.", "eV": {"r²SCAN+rVV10": -0.19, "HSE06-D3(BJ)": -0.18, "rev-vdW-DF2": -0.15, "RPBE": 0.2}, "agreement": "The slab's 3 methods with dispersion agree on the sign, and span 0.04 eV, or 21% of r²SCAN+rVV10's value. RPBE, without dispersion, has the opposite sign to r²SCAN+rVV10.", "zero_point_term_to_add_eV": {"r²SCAN+rVV10": 0.1}}, {"quantity": "reaction energy to the lowest product found", "definition": "The same equation's energy, to the lowest product of a separate search over sites and conformers, which a learned potential proposed and DFT relaxed. No path to that product was calculated. This case's series take this value. Its route or site: directly. In it O69 is bonded to H116 and Si64; Si82 is bonded to F114, N81, N85 and Cl115; Cl115 is bonded to Si82; H116 is bonded to O69.", "eV": {"r²SCAN+rVV10": -0.35, "HSE06-D3(BJ)": -0.33, "rev-vdW-DF2": -0.31, "RPBE": 0.03}, "agreement": "The slab's 3 methods with dispersion agree on the sign, and span 0.04 eV, or 11% of r²SCAN+rVV10's value."}], "rate_constants": {"about": "log₁₀ of rates in s⁻¹ over one saddle at one site, by harmonic transition-state theory. Each takes its method's energies, and r²SCAN+rVV10's quantum vibrations of the atoms that the zero-point terms cover, with those under 50 cm⁻¹ raised to that. The spread is that of the methods with dispersion. It isn't the whole error, since tunnelling, other paths, anharmonic motion and the other atoms' entropy are left out. None is given where a barrier is too low for the theory, or from a molecule that the method binds by under 3kT. They haven't been checked against measurements, and aren't rates of growth or etching.", "tables": [{"of": "From the gas over the saddle. It's for a free site and an ideal gas at 1 Torr, and holds while adsorbed molecules mostly desorb again. None is given where they would mostly fill the site.", "rates": [{"celsius": 250, "log10_per_second": {"r²SCAN+rVV10": -8.1, "HSE06-D3(BJ)": -8.7, "rev-vdW-DF2": -7.8, "RPBE": -14.7}, "spread_in_decades": 0.9}, {"celsius": 600, "log10_per_second": {"r²SCAN+rVV10": -3.8, "HSE06-D3(BJ)": -4.2, "rev-vdW-DF2": -3.6, "RPBE": -7.7}, "spread_in_decades": 0.6}]}, {"of": "From the adsorbed complex over the saddle. The molecule can desorb instead, so this doesn't rank gases by how readily they react. ", "rates": [{"celsius": 25, "log10_per_second": {"r²SCAN+rVV10": -19.3, "HSE06-D3(BJ)": -20.1, "rev-vdW-DF2": -17.5, "RPBE": -22.4}, "spread_in_decades": 2.6}, {"celsius": 250, "log10_per_second": {"r²SCAN+rVV10": -5.4, "HSE06-D3(BJ)": -5.8, "rev-vdW-DF2": -4.4, "RPBE": -7.1}, "spread_in_decades": 1.4}, {"celsius": 600, "log10_per_second": {"r²SCAN+rVV10": 2.1, "HSE06-D3(BJ)": 1.8, "rev-vdW-DF2": 2.7, "RPBE": 1.0}, "spread_in_decades": 0.9}]}, {"of": "Backwards from the path's end over the saddle.", "rates": [{"celsius": 25, "log10_per_second": {"r²SCAN+rVV10": -8.1, "HSE06-D3(BJ)": -8.9, "rev-vdW-DF2": -6.8, "RPBE": -13.0}, "spread_in_decades": 2.1}, {"celsius": 250, "log10_per_second": {"r²SCAN+rVV10": 0.4, "HSE06-D3(BJ)": -0.1, "rev-vdW-DF2": 1.2, "RPBE": -2.4}, "spread_in_decades": 1.3}, {"celsius": 600, "log10_per_second": {"r²SCAN+rVV10": 4.9, "HSE06-D3(BJ)": 4.6, "rev-vdW-DF2": 5.4, "RPBE": 3.2}, "spread_in_decades": 0.8}]}]}, "notes": ["In the adsorbed complex a proton is already shared or has passed to a base, and no other bond has changed. That is the lowest state found before the highest saddle."], "states": {"about": "All of these are r²SCAN+rVV10's, unless a key names another method. An atom's number is its place in the cell, and a bonded neighbour is any atom within about 1.3 times the sum of the covalent radii, which at a saddle can be a mere contact. Energies count from the surface before the step, with any arriving gas far away. An imaginary wavenumber is from DFT's curvature along a direction that the optimiser's model gave, so its size is roughly a lower limit. Stiff vibrations are the harmonic ones above 1300 cm⁻¹, of the atoms around the reacting bonds alone. A slab's gap and edges are those of the whole thin slab at its k-points, surface states and underside included, so they aren't the material's own. Where a molecule has no bound empty level, its LUMO is a state of its box. The dipole is the whole cell's, and is positive where its positive end is on top. Bader's charges are from VASP's smooth valence density, in basins that critic2 found, and in tests lay up to 0.23 e from those of our DFT code (about 6% of Si's, and 10% of H's). ", "in_order": [{"state": "the surface before the step", "is": "a minimum", "lengths_Å": {"Si82–O69": 1.64}, "stiff_vibrations_per_cm": [3520, 3564], "bonded_neighbours_Å": {"O69": "Si64 1.62, Si82 1.64", "Si82": "F114 1.59, O69 1.64, N85 1.69, N81 1.71"}, "bader_charges_e": {"O69": -1.63, "Si82": 3.19}, "gap_eV": {"r²SCAN+rVV10": 4.44, "HSE06-D3(BJ)": 5.19}, "band_edges_from_the_vacuum_eV": {"r²SCAN+rVV10": {"highest_filled": -5.53, "lowest_empty": -1.09}, "HSE06-D3(BJ)": {"highest_filled": -6.2, "lowest_empty": -1.01}}, "dipole_e_Å": -0.07, "angles_deg": {"Si82–O69–Si64": 124}}, {"state": "the arriving gas", "is": "a molecule of HCl", "lengths_Å": {"Cl115–H116": 1.28}, "stiff_vibrations_per_cm": [2979], "bonded_neighbours_Å": {"Cl115": "H116 1.28", "H116": "Cl115 1.28"}, "bader_charges_e": {"Cl115": -0.3, "H116": 0.3}, "homo_lumo_gap_eV": {"r²SCAN+rVV10": 7.79, "HSE06-D3(BJ)": 8.3}}, {"state": "the adsorbed complex", "is": "a minimum off the path, the lowest that was found before the step's heavy atoms react, which may lie at another site", "energy_eV": -0.92, "lengths_Å": {"Cl115–H116": 1.83, "H116–N111": 1.11, "Cl115–H110": 1.97}, "stiff_vibrations_per_cm": [1311, 2077, 3506, 3580], "bonded_neighbours_Å": {"H110": "O109 0.99", "N111": "H113 1.02, H112 1.02, H116 1.11, Si84 1.82", "Cl115": "none", "H116": "N111 1.11"}, "bader_charges_e": {"H110": 0.68, "N111": -1.55, "Cl115": -0.73, "H116": 0.54, "sum over the atoms from the gas": -0.19}, "gap_eV": {"r²SCAN+rVV10": 4.48, "HSE06-D3(BJ)": 5.27}, "dipole_e_Å": -0.54, "other_bonds_since_the_reactants": "N111–H116 formed"}, {"state": "the path's start", "is": "a minimum", "energy_eV": -0.36, "lengths_Å": {"Si82–Cl115": 3.91, "O69–H116": 3.45, "Cl115–H116": 1.29, "Si82–O69": 1.64}}, {"state": "the saddle", "is": "a saddle", "energy_eV": 0.97, "lengths_Å": {"Si82–Cl115": 2.36, "O69–H116": 0.98, "Cl115–H116": 2.46, "Si82–O69": 1.97}, "angles_deg": {"H116–Cl115–Si82": 60, "O69–Si82–Cl115": 81, "Cl115–H116–O69": 101, "Si82–O69–H116": 105}, "stiff_vibrations_per_cm": [3495, 3562, 3580], "bonded_neighbours_Å": {"O69": "H116 0.98, Si64 1.70, Si82 1.97", "Si82": "F114 1.60, N85 1.69, N81 1.75, O69 1.97, Cl115 2.36", "Cl115": "Si82 2.36", "H116": "O69 0.98"}, "bader_charges_e": {"O69": -1.52, "Si82": 3.12, "Cl115": -0.76, "H116": 0.68, "sum over the atoms from the gas": -0.08}, "gap_eV": {"r²SCAN+rVV10": 4.45, "HSE06-D3(BJ)": 5.24}, "dipole_e_Å": -0.42}, {"state": "the path's end", "is": "a minimum", "energy_eV": -0.19, "lengths_Å": {"Si82–Cl115": 2.04, "O69–H116": 0.97, "Cl115–H116": 4.49, "Si82–O69": 3.33}, "stiff_vibrations_per_cm": [3477, 3521, 3693], "bonded_neighbours_Å": {"O69": "H116 0.97, Si64 1.61", "Si82": "F114 1.60, N81 1.69, N85 1.70, Cl115 2.04", "Cl115": "Si82 2.04", "H116": "O69 0.97"}, "bader_charges_e": {"O69": -1.48, "Si82": 3.11, "Cl115": -0.77, "H116": 0.66, "sum over the atoms from the gas": -0.11}, "gap_eV": {"r²SCAN+rVV10": 4.46, "HSE06-D3(BJ)": 5.25}, "dipole_e_Å": -0.35}]}, "structures": {"about": "Positions in Å of the reacting groups and the atoms that hold them, with the vacuum along +z. The minima and saddles are r²SCAN+rVV10's. The slab is periodic in its plane, so two bonded atoms may be printed a cell apart.", "the path's start": "Si64 3.70 3.36 13.62; O69 3.20 4.81 14.15; N81 0.58 4.56 15.15; Si82 2.19 5.05 15.42; N85 2.32 6.69 15.78; F114 2.70 4.21 16.70; Cl115 5.27 5.59 17.77; H116 4.24 4.88 17.44", "the saddle": "Si64 3.71 3.30 13.59; O69 3.27 4.85 14.13; N81 0.78 4.56 15.08; Si82 2.28 5.05 15.83; N85 2.20 6.73 15.86; F114 2.08 4.07 17.08; Cl115 4.49 5.19 16.65; H116 4.06 5.42 14.23", "the path's end": "Si64 3.72 3.41 13.61; O69 3.45 4.97 13.90; N81 0.40 4.56 15.24; Si82 1.33 5.27 16.45; N85 2.17 6.65 15.90; F114 0.37 5.68 17.67; Cl115 2.58 3.92 17.33; H116 4.08 5.53 13.42"}, "notes_on_the_results": {"doubts": ["The path's start lies 0.56 eV above the adsorbed complex. No path up to it was converged, so a higher saddle may lie there."]}, "run_times": ["r²SCAN+rVV10 relaxation in VASP, with the learned potential PET-MAD choosing the steps (114 atoms): 455 s on 16 vCPUs (AMD EPYC).", "r²SCAN+rVV10 single point in VASP, after a rough start in RPBE, 16 runs (114 to 116 atoms): 167 to 291 s each on 32 vCPUs (AMD EPYC, Intel Xeon).", "search for the lowest product with the learned potential PET-MAD and D3(BJ) (116 atoms): 789 s on 16 vCPUs (AMD EPYC).", "search for the step's paths with the learned potential PET-MAD and D3(BJ) (116 atoms): 1,794 s on 16 vCPUs (AMD EPYC).", "starts for a second search with the learned potential PET-MAD and D3(BJ) (116 atoms): 296 s on 8 vCPUs (AMD EPYC).", "searches for saddles and their ends with a learned potential, and not DFT (116 atoms): 29 s on one shared H100.", "single points on a second search's paths with the learned potential PET-MAD and D3(BJ) (116 atoms): 77 s on 4 vCPUs (AMD EPYC).", "r²SCAN+rVV10 relaxation in VASP, with the learned potential PET-MAD choosing the steps, 15 runs (114 to 116 atoms): 219 to 905 s each on 32 vCPUs (AMD EPYC, Intel Xeon).", "r²SCAN+rVV10 relaxation of a molecule in VASP, with the learned potential PET-MAD choosing the steps (2 atoms): 57 s on 8 vCPUs (AMD EPYC).", "r²SCAN+rVV10 single point of a molecule in VASP, after a rough start in RPBE (2 atoms): 91 s on 8 vCPUs (AMD EPYC).", "r²SCAN+rVV10 search for saddles and their ends in VASP, with the learned potential PET-MAD choosing the steps (116 atoms): 2,502 s on 32 vCPUs (Intel Xeon).", "first guesses at the step's saddles with the learned potential PET-MAD and D3(BJ) (116 atoms): 308 s on 16 vCPUs (AMD EPYC).", "relaxations with a learned potential, and not DFT (116 atoms): 45 s on one shared H100.", "checks of the proposed structures with the learned potential PET-MAD and D3(BJ) (116 atoms): 35 s on 8 vCPUs (Intel Xeon).", "rev-vdW-DF2 single point in VASP, after a rough start in RPBE, 6 runs (114 to 116 atoms): 109 to 171 s each on 16 vCPUs (AMD EPYC, Intel Xeon).", "RPBE single point in VASP, after a rough start in RPBE, 6 runs (114 to 116 atoms): 83 to 131 s each on 16 vCPUs (AMD EPYC, Intel Xeon).", "HSE06-D3(BJ) single point in VASP, after a rough start in RPBE, 6 runs (114 to 116 atoms): 236 to 390 s each on 32 vCPUs (AMD EPYC, Intel Xeon).", "rev-vdW-DF2 single point of a molecule in VASP, after a rough start in RPBE (2 atoms): 48 s on 8 vCPUs (AMD EPYC).", "RPBE single point of a molecule in VASP, after a rough start in RPBE (2 atoms): 26 s on 8 vCPUs (AMD EPYC).", "HSE06-D3(BJ) single point of a molecule in VASP, after a rough start in RPBE (2 atoms): 37 s on 8 vCPUs (AMD EPYC).", "r²SCAN+rVV10 force constants by finite differences in VASP, 5 runs (114 to 116 atoms): 3,261 to 10,077 s each on 32 vCPUs (AMD EPYC, Intel Xeon).", "r²SCAN+rVV10 force constants by finite differences in VASP (2 atoms): 359 s on 8 vCPUs (AMD EPYC).", "search for adsorbed complexes with the learned potential PET-MAD and D3(BJ), 2 runs (116 atoms): 785 to 1,237 s each on 16 vCPUs (AMD EPYC)."]}